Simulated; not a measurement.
{"formula": "Ni12Zn3Al", "space_group": "P4/mmm", "property": "magnetic moments under pressure", "method": {"name": "r²SCAN, from cells of slightly less and more volume with the shape and atoms relaxed, at 0 K", "program": "dft", "known_error": "In our tests of r²SCAN on three strongly magnetic metals, the net moment's fall with pressure was within 12% of the measured one in two of them, but three times too small in YFe₂, and in 29 crystals whose d ln m/d ln V was 1 or more, another meta-GGA found no magnetic order in half, and typically differed by a factor of two in the rest."}, "notes": ["The remaining notes are on the crystal's structure and ground state.", "r²SCAN can give a metal moments that are too large, or that the real one lacks, and can choose the wrong order."], "values": {"log_moment_slope_with_log_volume": 0.86, "hydrostatic_bulk_modulus_GPa": 195}, "structure": {"cell": {"a": 3.531, "c": 14.127}, "sites": [["Ni", "1a", 0, 0, 0], ["Ni", "1b", 0, 0, 0.5], ["Ni", "2g", 0, 0, 0.2504], ["Ni", "4i", 0, 0.5, 0.1251], ["Ni", "4i", 0, 0.5, 0.3756], ["Zn", "1c", 0.5, 0.5, 0], ["Zn", "2h", 0.5, 0.5, 0.2499], ["Al", "1d", 0.5, 0.5, 0.5]], "relaxed_in": "r²SCAN", "starting_structure": "a calculated one from the Alexandria database"}, "ground_state": {"method": "r²SCAN", "program": "dft", "energy_above_hull_meV_per_atom": 17, "magnetic_order": "ferromagnetic"}, "notes_on_the_results": {"notes": ["With 2% less and more volume (steps of 0.02 in ln V), and the shape and atoms relaxed, in the same magnetic order, the pressure changes by +4.10 and −3.72 GPa, which is a bulk modulus of 195 GPa. Each 1% of volume changes a by 0.33% and c by 0.34%.", "The integral of the spin density's size, which is 0.43 μB per atom, changes by −1.71% when squeezed and by +1.73% when stretched, so d ln m/d ln V is 0.86. The net moment changes by −0.055 and +0.055 μB per formula unit."]}, "run_times": {"this_property": ["r²SCAN relaxation in a fixed cell, 7 runs (16 atoms, 484 k-points, spin-polarised): from 27 s (2 steps) to 65 s (3 steps) on 16 vCPUs (Intel Xeon), summing to 5.8 min."]}}